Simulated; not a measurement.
{"formula": "As8Se3", "space_group": "R-3m", "property": "vacancy", "of": {"defect": "Se vacancy", "charge": 0}, "method": {"name": "r²SCAN+rVV10 supercell, relaxed in a fixed cell", "program": "dft", "known_error": "In 25 pure metals the vacancy's energy was 0.3 eV from the measured one on average and up to 1.1 eV off; no alloy or metallic compound was checked, and of magnetic compounds only two oxides, whose O vacancies were 0.3 and 0.9 eV too high."}, "notes": ["An element's sites are numbered in the order in which the structure lists them."], "values": {"formation_energy_with_its_atom_put_in_its_element_eV": null, "element_as": null, "change_of_net_moment_muB": null}, "structure": {"cell": {"a": 3.747, "c": 61.524}, "sites": [["As", "6c", 0, 0, 0.0973], ["As", "6c", 0, 0, 0.1771], ["As", "6c", 0, 0, 0.3618], ["As", "6c", 0, 0, 0.4517], ["Se", "3a", 0, 0, 0], ["Se", "6c", 0, 0, 0.2811]], "relaxed_in": "r²SCAN+rVV10", "starting_structure": "a guess, made by putting other elements into a known structure and scaling its cell"}, "ground_state": {"method": "r²SCAN+rVV10", "program": "dft", "energy_above_hull_meV_per_atom": 22, "magnetic_order": "none"}, "notes_on_the_results": {"notes": ["Its energy isn't settled. Of the 54 atoms over 5.1 Å away, it moves 1 by more than the 0.5 Å that is allowed. The largest such move is As's 0.56 Å, so the supercell may be too small for it, or the crystal unstable. In a supercell of 77 atoms that repeats every 9.9 Å, the calculation gave 0.15 eV for the vacancy on Se2, against trigonal Se (space group P3_121). A lone vacancy's energy in this crystal may be very different, so nothing here counts as a value. A learned potential (PET-OMat) gave DFT its first guess."]}, "run_times": {"this_property": ["The learned potential PET-OMat, relaxations of a supercell with a vacancy (76 atoms, 2 defect positions): 80 s on 16 vCPUs (AMD EPYC).", "r²SCAN+rVV10 relaxation in a fixed cell, 7 runs (12 k-points): from 3.3 min (76 atoms, 14 steps) to 16 min (76 atoms, 22 steps) on 16 vCPUs (Intel Xeon), summing to 60 min.", "r²SCAN+rVV10 single point, 5 runs: from 50 s (76 atoms, 12 k-points) to 17 min (76 atoms, 108 k-points) on 16 vCPUs (Intel Xeon), summing to 36 min.", "r²SCAN+rVV10 single point (11 atoms, 84 k-points): 24 s on 4 vCPUs (Intel Xeon).", "Together these used 26 vCPU-hours.", "Its runs, timed or not, include those on the perfect crystal, but not any shared ones behind its element's energy."]}}